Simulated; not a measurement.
{"formula": "InAsSe3", "space_group": "Cmc2_1", "property": "infrared spectrum", "method": {"name": "r²SCAN+rVV10, from the harmonic vibrations at Γ and the Born charges, with the response to a field in r²SCAN", "program": "dft", "known_error": "In our tests of r²SCAN on 200 measured infrared and Raman lines of 41 crystals, half of the frequencies were within 1.6% and nine in ten within 7%, soft ones worst, but no intensity was compared with a measurement."}, "notes": ["By symmetry, the optical modes are 5A2, seen in Raman spectra alone; and 9A1 + 4B1 + 9B2, seen in both Raman and infrared spectra.", "Only a few kinds of bond are examined in naming a mode's motion, so it may also stretch others.", "The lines are at their harmonic, transverse frequencies. Stability away from Γ wasn't calculated. Intensities are areas, averaged over directions and for a mole of the formula as it's written. A relative one has the largest as 100, and is null where symmetry forbids the line. Brackets give the direction of the field that is absorbed. Only the main shares of the kinetic energy are given."], "caution": "Some of these results are doubtful; see the notes after them.", "values": {"infrared_active_lines": 22, "strongest_line_cm-1": 99, "its_intensity_km_per_mol": 415, "total_intensity_km_per_mol": 1962, "highest_polar_longitudinal_frequency_cm-1": 253, "lines": [{"frequency_cm-1": 33, "symmetry": "A2", "relative_intensity": null, "raman_active": true, "kinetic_energy": "As 43%, Se 31%, In 27%", "motion": "stretches As–Se"}, {"frequency_cm-1": 46, "symmetry": "B2 (∥ b)", "relative_intensity": 0, "raman_active": true, "kinetic_energy": "In 41%, Se 40%, As 19%"}, {"frequency_cm-1": 63, "symmetry": "A1 (∥ c)", "relative_intensity": 4, "raman_active": true, "kinetic_energy": "In 36%, Se 35%, As 29%"}, {"frequency_cm-1": 69, "symmetry": "A2", "relative_intensity": null, "raman_active": true, "kinetic_energy": "As 39%, In 31%, Se 30%"}, {"frequency_cm-1": 77, "symmetry": "B2 (∥ b)", "relative_intensity": 0, "raman_active": true, "kinetic_energy": "In 36%, As 32%, Se 32%"}, {"frequency_cm-1": 78, "symmetry": "B1 (∥ a)", "relative_intensity": 80, "raman_active": true, "kinetic_energy": "As 64%, Se 24%", "motion": "stretches As–Se"}, {"frequency_cm-1": 93, "symmetry": "A1 (∥ c)", "relative_intensity": 23, "raman_active": true, "kinetic_energy": "Se 57%, In 23%, As 20%"}, {"frequency_cm-1": 98, "symmetry": "A1 (∥ c)", "relative_intensity": 15, "raman_active": true, "kinetic_energy": "Se 56%, In 40%"}, {"frequency_cm-1": 99, "symmetry": "B1 (∥ a)", "relative_intensity": 100, "raman_active": true, "kinetic_energy": "Se 79%, In 20%"}, {"frequency_cm-1": 102, "symmetry": "A2", "relative_intensity": null, "raman_active": true, "kinetic_energy": "Se 85%", "motion": "stretches As–Se"}, {"frequency_cm-1": 113, "symmetry": "B2 (∥ b)", "relative_intensity": 0, "raman_active": true, "kinetic_energy": "Se 64%, In 18%, As 17%"}, {"frequency_cm-1": 113, "symmetry": "A1 (∥ c)", "relative_intensity": 0, "raman_active": true, "kinetic_energy": "Se 88%"}, {"frequency_cm-1": 124, "symmetry": "A1 (∥ c)", "relative_intensity": 25, "raman_active": true, "kinetic_energy": "Se 82%, As 16%"}, {"frequency_cm-1": 125, "symmetry": "B2 (∥ b)", "relative_intensity": 5, "raman_active": true, "kinetic_energy": "Se 85%", "motion": "stretches As–Se"}, {"frequency_cm-1": 136, "symmetry": "A2", "relative_intensity": null, "raman_active": true, "kinetic_energy": "Se 87%"}, {"frequency_cm-1": 139, "symmetry": "B1 (∥ a)", "relative_intensity": 83, "raman_active": true, "kinetic_energy": "Se 77%, As 16%"}, {"frequency_cm-1": 141, "symmetry": "B2 (∥ b)", "relative_intensity": 3, "raman_active": true, "kinetic_energy": "Se 73%, In 23%"}, {"frequency_cm-1": 153, "symmetry": "A1 (∥ c)", "relative_intensity": 48, "raman_active": true, "kinetic_energy": "Se 68%, In 29%"}, {"frequency_cm-1": 161, "symmetry": "B1 (∥ a)", "relative_intensity": 13, "raman_active": true, "kinetic_energy": "Se 64%, In 34%"}, {"frequency_cm-1": 166, "symmetry": "A2", "relative_intensity": null, "raman_active": true, "kinetic_energy": "Se 67%, In 27%"}, {"frequency_cm-1": 173, "symmetry": "A1 (∥ c)", "relative_intensity": 5, "raman_active": true, "kinetic_energy": "Se 82%, In 17%"}, {"frequency_cm-1": 173, "symmetry": "B2 (∥ b)", "relative_intensity": 0, "raman_active": true, "kinetic_energy": "Se 86%"}, {"frequency_cm-1": 185, "symmetry": "B2 (∥ b)", "relative_intensity": 8, "raman_active": true, "kinetic_energy": "Se 84%"}, {"frequency_cm-1": 213, "symmetry": "A1 (∥ c)", "relative_intensity": 33, "raman_active": true, "kinetic_energy": "As 58%, Se 36%", "motion": "stretches As–Se"}, {"frequency_cm-1": 226, "symmetry": "B2 (∥ b)", "relative_intensity": 5, "raman_active": true, "kinetic_energy": "As 51%, Se 33%, In 16%", "motion": "stretches As–Se"}, {"frequency_cm-1": 238, "symmetry": "B2 (∥ b)", "relative_intensity": 16, "raman_active": true, "kinetic_energy": "As 48%, Se 47%", "motion": "stretches As–Se"}, {"frequency_cm-1": 250, "symmetry": "A1 (∥ c)", "relative_intensity": 4, "raman_active": true, "kinetic_energy": "As 48%, Se 39%", "motion": "stretches As–Se"}]}, "structure": {"cell": {"a": 3.855, "b": 19.414, "c": 6.598}, "sites": [["In", "4a", 0, 0.162, 0], ["As", "4a", 0, 0.3522, 0.0001], ["Se", "4a", 0, 0.0791, 0.3424], ["Se", "4a", 0, 0.2502, 0.6535], ["Se", "4a", 0, 0.4164, 0.3236]], "relaxed_in": "r²SCAN+rVV10", "starting_structure": "a calculated one from the Alexandria database"}, "ground_state": {"method": "r²SCAN+rVV10", "program": "dft", "energy_above_hull_meV_per_atom": 4, "magnetic_order": "none"}, "notes_on_the_results": {"notes": ["The second strongest line, at 139 cm⁻¹, is 83% as strong as the strongest, so a small error could make them change places.", "The Born charges, as means over directions and each element's atoms, are 3.58 for In, 3.84 for As and −2.48 for Se. A line's dipole needn't follow from the mean Born charges, since their principal values run from 1.96 to 4.64 for In, from 1.55 to 6.24 for As and from −4.66 to −0.36 for Se.", "In this method a strain lowers the structure's energy, so it is mechanically unstable, and these values are for it undistorted.", "The remaining notes are on the crystal's structure and ground state.", "The crystal's relaxation moved far from the starting structure.", "At its size, the gap in r²SCAN+rVV10 is typically 20 to 40% too narrow, by our tests, and can be under half the real one."]}, "run_times": {"this_property": ["r²SCAN+rVV10 finite-difference Γ-point phonons with their ground state (10 atoms, 135 k-points): 2.7 min on 16 vCPUs (AMD EPYC).", "r²SCAN DFPT permittivity and Born charges with their ground state (10 atoms, 135 k-points, 288-point k-mesh for the density and further k-points of its own for the field's response): 4.1 min on 4 vCPUs (AMD EPYC 9R45).", "Together these used 60 vCPU-minutes."]}}